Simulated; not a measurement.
{"material": "amorphous Ga₀.₆Hf₀.₄O₁.₇ on 4H-SiC", "family": "amorphous insulators on GaN and silicon carbide", "design": {"channel": "4H-SiC", "host": "Ga", "guest": "Hf", "share": 0.4, "nitrogen": 0}, "what": "one periodic stack of amorphous Ga₀.₆Hf₀.₄O₁.₇ and 4H-SiC(0001), with two interfaces", "formula": "Ga24Hf16C120H24O80Si120", "method": "Quenched from the melt with the learned potential PET-MAD, and partly relaxed in r²SCAN with the channel's inner planes held. The barriers use this stack's line-up, HSE06 edges for the channel, and dielectric-dependent PBE0 edges for the vibrating glass. The channel is two mirrored halves, whose backs are capped with hydrogen and face each other across a gap.", "check_against_measurements": {"summary": "Barriers for holes were compared with 18 photoemission values from three groups, mostly of simple oxides on GaN. A change of insulator within one group's values was 0.63 eV off, against 1.03 eV for predicting no change, but among the metal oxides alone it was hardly better than predicting no change. Barriers for electrons failed the same check (1.6 eV off, no better than no change), and oxynitrides, the interface's own dipole and the other properties are unchecked.", "properties": {"barrier for holes": {"bar": "missed, with an error in a change of 0.63 eV, where 0.5 was allowed and predicting no change gives 1.03", "least_change_taken_as_resolved": "0.65 eV"}}, "failed": {"barrier for electrons": "an error in a change of 1.63 eV, against a bar of 0.50 and 1.60 for predicting no change"}}, "known_limit": "Against 12 measured cases on GaN and SiC, ten of this method's conduction edges were within about 0.8 eV, as often high as low. MgO's was about 3 eV too low, and that of an oxide of Al and Ti 1.5 eV too high. So a change in the barrier for electrons between insulators was no better than predicting none.", "caveats": ["By our own rule, a cell is partly crystallised if its cations' strongest Bragg peak is over half a perfect crystal's. Glassy ones have 0.15 to 0.4 of it, and some lie between.", "The hybrid's gaps of these glasses can miss those of real films by about 2 eV either way. Silica's is 9.9 eV against a measured 8.9 (Afanas'ev and Stesmans, 2000), and MgO's barriers on GaN are 2.3 eV for holes and 0.1 for electrons, against a measured 1.2 and 2.8 (Supardan and colleagues, 2019)."], "quench_ps": 13.8, "partly_crystallised": false, "strongest_bragg_peak_of_the_cations": 0.246, "barriers_ev": {"electrons": -0.212, "holes": 2.404}, "r2scan_gap_at_one_k_point_ev": 2.703, "largest_force_left_ev_angstrom": 0.143, "structure_from_learned_potential": {"lattice_angstrom": [[9.228, 5.328, 0.0], [-9.228, 5.328, 0.0], [0.0, 0.0, 45.284]], "sites_fractional": [["Si", 0.9996, 0.5099, 0.6053], ["Si", 0.1671, 0.8449, 0.6073], ["Si", 0.996, 0.0056, 0.603], ["Si", 0.1659, 0.3408, 0.6043], ["Si", 0.3327, 0.6743, 0.6054], ["Si", 0.3311, 0.1724, 0.6063], ["Si", 0.4966, 0.5065, 0.6055], ["Si", 0.6644, 0.8381, 0.6038], ["Si", 0.5044, 0.0076, 0.6072], ["Si", 0.6644, 0.3391, 0.6065], ["Si", 0.8328, 0.6736, 0.6062], ["Si", 0.8309, 0.1744, 0.6053], ["C", 0.1665, 0.6763, 0.5923], ["C", 0.3362, 0.0078, 0.593], ["C", 0.1659, 0.1723, 0.5913], ["C", 0.3316, 0.5056, 0.5909], ["C", 0.4996, 0.8397, 0.5912], ["C", 0.4971, 0.3386, 0.5925], ["C", 0.6649, 0.6705, 0.5916], ["C", 0.8301, 0.0062, 0.591], ["C", 0.6663, 0.1737, 0.5916], ["C", 0.8311, 0.5058, 0.5921], ["C", 0.9991, 0.8389, 0.5912], ["C", 0.999, 0.3396, 0.5915], ["Si", 0.1667, 0.6688, 0.5502], ["Si", 0.3341, 0.0014, 0.5505], ["Si", 0.167, 0.1676, 0.5495], ["Si", 0.3331, 0.501, 0.5495], ["Si", 0.4997, 0.8346, 0.5497], ["Si", 0.4993, 0.3338, 0.5501], ["Si", 0.6662, 0.6669, 0.5497], ["Si", 0.8324, 0.001, 0.5493], ["Si", 0.6664, 0.1678, 0.55], ["Si", 0.8328, 0.5009, 0.5501], ["Si", 1.0, 0.8337, 0.5498], ["Si", 0.9997, 0.3344, 0.5496], ["C", 0.1667, 0.5, 0.5358], ["C", 0.3333, 0.8333, 0.5358], ["C", 0.1667, 1.0, 0.5358], ["C", 0.3333, 0.3333, 0.5358], ["C", 0.5, 0.6667, 0.5358], ["C", 0.5, 0.1667, 0.5358], ["C", 0.6667, 0.5, 0.5358], ["C", 0.8333, 0.8333, 0.5358], ["C", 0.6667, 1.0, 0.5358], ["C", 0.8333, 0.3333, 0.5358], ["C", 0.0, 0.6667, 0.5358], ["C", 0.0, 0.1667, 0.5358], ["Si", 0.1667, 0.5, 0.494], ["Si", 0.3333, 0.8333, 0.494], ["Si", 0.1667, 1.0, 0.494], ["Si", 0.3333, 0.3333, 0.494], ["Si", 0.5, 0.6667, 0.494], ["Si", 0.5, 0.1667, 0.494], ["Si", 0.6667, 0.5, 0.494], ["Si", 0.8333, 0.8333, 0.494], ["Si", 0.6667, 1.0, 0.494], ["Si", 0.8333, 0.3333, 0.494], ["Si", 0.0, 0.6667, 0.494], ["Si", 0.0, 0.1667, 0.494], ["C", 0.1667, 0.6667, 0.48], ["C", 0.3333, 0.0, 0.48], ["C", 0.1667, 0.1667, 0.48], ["C", 0.3333, 0.5, 0.48], ["C", 0.5, 0.8333, 0.48], ["C", 0.5, 0.3333, 0.48], ["C", 0.6667, 0.6667, 0.48], ["C", 0.8333, 0.0, 0.48], ["C", 0.6667, 0.1667, 0.48], ["C", 0.8333, 0.5, 0.48], ["C", 0.0, 0.8333, 0.48], ["C", 0.0, 0.3333, 0.48], ["Si", 0.1667, 0.6667, 0.4384], ["Si", 0.3333, 0.0, 0.4384], ["Si", 0.1667, 0.1667, 0.4384], ["Si", 0.3333, 0.5, 0.4384], ["Si", 0.5, 0.8333, 0.4384], ["Si", 0.5, 0.3333, 0.4384], ["Si", 0.6667, 0.6667, 0.4384], ["Si", 0.8333, 0.0, 0.4384], ["Si", 0.6667, 0.1667, 0.4384], ["Si", 0.8333, 0.5, 0.4384], ["Si", 0.0, 0.8333, 0.4384], ["Si", 0.0, 0.3333, 0.4384], ["C", 1.0, 0.5, 0.4246], ["C", 0.1667, 0.8333, 0.4246], ["C", 0.0, 0.0, 0.4246], ["C", 0.1667, 0.3333, 0.4246], ["C", 0.3333, 0.6667, 0.4246], ["C", 0.3333, 0.1667, 0.4246], ["C", 0.5, 0.5, 0.4246], ["C", 0.6667, 0.8333, 0.4246], ["C", 0.5, 1.0, 0.4246], ["C", 0.6667, 0.3333, 0.4246], ["C", 0.8333, 0.6667, 0.4246], ["C", 0.8333, 0.1667, 0.4246], ["Si", 1.0, 0.5, 0.3828], ["Si", 0.1667, 0.8333, 0.3828], ["Si", 0.0, 0.0, 0.3828], ["Si", 0.1667, 0.3333, 0.3828], ["Si", 0.3333, 0.6667, 0.3828], ["Si", 0.3333, 0.1667, 0.3828], ["Si", 0.5, 0.5, 0.3828], ["Si", 0.6667, 0.8333, 0.3828], ["Si", 0.5, 1.0, 0.3828], ["Si", 0.6667, 0.3333, 0.3828], ["Si", 0.8333, 0.6667, 0.3828], ["Si", 0.8333, 0.1667, 0.3828], ["C", 0.1667, 0.6667, 0.3688], ["C", 0.3333, 0.0, 0.3688], ["C", 0.1667, 0.1667, 0.3688], ["C", 0.3333, 0.5, 0.3688], ["C", 0.5, 0.8333, 0.3688], ["C", 0.5, 0.3333, 0.3688], ["C", 0.6667, 0.6667, 0.3688], ["C", 0.8333, 0.0, 0.3688], ["C", 0.6667, 0.1667, 0.3688], ["C", 0.8333, 0.5, 0.3688], ["C", 0.0, 0.8333, 0.3688], ["C", 0.0, 0.3333, 0.3688], ["H", 0.1667, 0.6667, 0.3452], ["H", 0.3333, 0.0, 0.3452], ["H", 0.1667, 0.1667, 0.3452], ["H", 0.3333, 0.5, 0.3452], ["H", 0.5, 0.8333, 0.3452], ["H", 0.5, 0.3333, 0.3452], ["H", 0.6667, 0.6667, 0.3452], ["H", 0.8333, 0.0, 0.3452], ["H", 0.6667, 0.1667, 0.3452], ["H", 0.8333, 0.5, 0.3452], ["H", 0.0, 0.8333, 0.3452], ["H", 0.0, 0.3333, 0.3452], ["Si", 0.9978, 0.4976, 0.0002], ["Si", 0.1642, 0.8283, 0.9994], ["Si", 0.9972, 0.9903, 0.9972], ["Si", 0.1615, 0.3273, 0.9992], ["Si", 0.3286, 0.6613, 0.0001], ["Si", 0.3342, 0.1648, 0.9991], ["Si", 0.499, 0.4995, 0.0006], ["Si", 0.6648, 0.8318, 0.9999], ["Si", 0.4997, 0.9959, 0.9997], ["Si", 0.6646, 0.3294, 0.0003], ["Si", 0.8297, 0.6598, 0.0017], ["Si", 0.8331, 0.1659, 0.0001], ["C", 0.1644, 0.6634, 0.0141], ["C", 0.332, 0.9967, 0.0129], ["C", 0.1632, 0.1607, 0.012], ["C", 0.3295, 0.4946, 0.0135], ["C", 0.4966, 0.8284, 0.0138], ["C", 0.4992, 0.3324, 0.0138], ["C", 0.665, 0.6651, 0.0142], ["C", 0.834, 0.9983, 0.0127], ["C", 0.6655, 0.1634, 0.014], ["C", 0.8312, 0.4949, 0.0146], ["C", 0.998, 0.8286, 0.0137], ["C", 0.999, 0.3315, 0.0138], ["Si", 0.1663, 0.6664, 0.0556], ["Si", 0.333, 0.9994, 0.055], ["Si", 0.1656, 0.1653, 0.0547], ["Si", 0.3324, 0.4989, 0.0555], ["Si", 0.4993, 0.8325, 0.0554], ["Si", 0.4998, 0.3332, 0.0555], ["Si", 0.6662, 0.6666, 0.0558], ["Si", 0.8339, 0.9998, 0.055], ["Si", 0.6665, 0.1661, 0.0555], ["Si", 0.8331, 0.499, 0.0559], ["Si", 0.9999, 0.8331, 0.0554], ["Si", 0.9999, 0.3331, 0.0555], ["C", 0.1667, 0.5, 0.0694], ["C", 0.3333, 0.8333, 0.0694], ["C", 0.1667, 1.0, 0.0694], ["C", 0.3333, 0.3333, 0.0694], ["C", 0.5, 0.6667, 0.0694], ["C", 0.5, 0.1667, 0.0694], ["C", 0.6667, 0.5, 0.0694], ["C", 0.8333, 0.8333, 0.0694], ["C", 0.6667, 1.0, 0.0694], ["C", 0.8333, 0.3333, 0.0694], ["C", 0.0, 0.6667, 0.0694], ["C", 0.0, 0.1667, 0.0694], ["Si", 0.1667, 0.5, 0.1112], ["Si", 0.3333, 0.8333, 0.1112], ["Si", 0.1667, 1.0, 0.1112], ["Si", 0.3333, 0.3333, 0.1112], ["Si", 0.5, 0.6667, 0.1112], ["Si", 0.5, 0.1667, 0.1112], ["Si", 0.6667, 0.5, 0.1112], ["Si", 0.8333, 0.8333, 0.1112], ["Si", 0.6667, 1.0, 0.1112], ["Si", 0.8333, 0.3333, 0.1112], ["Si", 0.0, 0.6667, 0.1112], ["Si", 0.0, 0.1667, 0.1112], ["C", 0.1667, 0.6667, 0.1251], ["C", 0.3333, 0.0, 0.1251], ["C", 0.1667, 0.1667, 0.1251], ["C", 0.3333, 0.5, 0.1251], ["C", 0.5, 0.8333, 0.1251], ["C", 0.5, 0.3333, 0.1251], ["C", 0.6667, 0.6667, 0.1251], ["C", 0.8333, 0.0, 0.1251], ["C", 0.6667, 0.1667, 0.1251], ["C", 0.8333, 0.5, 0.1251], ["C", 0.0, 0.8333, 0.1251], ["C", 0.0, 0.3333, 0.1251], ["Si", 0.1667, 0.6667, 0.1668], ["Si", 0.3333, 0.0, 0.1668], ["Si", 0.1667, 0.1667, 0.1668], ["Si", 0.3333, 0.5, 0.1668], ["Si", 0.5, 0.8333, 0.1668], ["Si", 0.5, 0.3333, 0.1668], ["Si", 0.6667, 0.6667, 0.1668], ["Si", 0.8333, 0.0, 0.1668], ["Si", 0.6667, 0.1667, 0.1668], ["Si", 0.8333, 0.5, 0.1668], ["Si", 0.0, 0.8333, 0.1668], ["Si", 0.0, 0.3333, 0.1668], ["C", 1.0, 0.5, 0.1806], ["C", 0.1667, 0.8333, 0.1806], ["C", 0.0, 0.0, 0.1806], ["C", 0.1667, 0.3333, 0.1806], ["C", 0.3333, 0.6667, 0.1806], ["C", 0.3333, 0.1667, 0.1806], ["C", 0.5, 0.5, 0.1806], ["C", 0.6667, 0.8333, 0.1806], ["C", 0.5, 1.0, 0.1806], ["C", 0.6667, 0.3333, 0.1806], ["C", 0.8333, 0.6667, 0.1806], ["C", 0.8333, 0.1667, 0.1806], ["Si", 1.0, 0.5, 0.2224], ["Si", 0.1667, 0.8333, 0.2224], ["Si", 0.0, 0.0, 0.2224], ["Si", 0.1667, 0.3333, 0.2224], ["Si", 0.3333, 0.6667, 0.2224], ["Si", 0.3333, 0.1667, 0.2224], ["Si", 0.5, 0.5, 0.2224], ["Si", 0.6667, 0.8333, 0.2224], ["Si", 0.5, 1.0, 0.2224], ["Si", 0.6667, 0.3333, 0.2224], ["Si", 0.8333, 0.6667, 0.2224], ["Si", 0.8333, 0.1667, 0.2224], ["C", 0.1667, 0.6667, 0.2363], ["C", 0.3333, 0.0, 0.2363], ["C", 0.1667, 0.1667, 0.2363], ["C", 0.3333, 0.5, 0.2363], ["C", 0.5, 0.8333, 0.2363], ["C", 0.5, 0.3333, 0.2363], ["C", 0.6667, 0.6667, 0.2363], ["C", 0.8333, 0.0, 0.2363], ["C", 0.6667, 0.1667, 0.2363], ["C", 0.8333, 0.5, 0.2363], ["C", 0.0, 0.8333, 0.2363], ["C", 0.0, 0.3333, 0.2363], ["H", 0.1667, 0.6667, 0.26], ["H", 0.3333, 0.0, 0.26], ["H", 0.1667, 0.1667, 0.26], ["H", 0.3333, 0.5, 0.26], ["H", 0.5, 0.8333, 0.26], ["H", 0.5, 0.3333, 0.26], ["H", 0.6667, 0.6667, 0.26], ["H", 0.8333, 0.0, 0.26], ["H", 0.6667, 0.1667, 0.26], ["H", 0.8333, 0.5, 0.26], ["H", 0.0, 0.8333, 0.26], ["H", 0.0, 0.3333, 0.26], ["O", 0.8314, 0.6881, 0.6418], ["O", 0.496, 0.3667, 0.6972], ["O", 0.9792, 0.6633, 0.9189], ["O", 0.2212, 0.8416, 0.8521], ["O", 0.8373, 0.1754, 0.9636], ["O", 0.1386, 0.0497, 0.7578], ["Ga", 0.3078, 0.5555, 0.7294], ["O", 0.347, 0.3501, 0.9128], ["O", 0.5514, 0.0589, 0.861], ["O", 0.994, 0.9679, 0.961], ["Ga", 0.4962, 0.7309, 0.8149], ["O", 0.1811, 0.4875, 0.9149], ["Ga", 0.5544, 0.0676, 0.8208], ["O", 0.6835, 0.0105, 0.7424], ["O", 0.5416, 0.5168, 0.8626], ["Ga", 0.2008, 0.1483, 0.8791], ["Ga", 0.6419, 0.3376, 0.681], ["O", 0.5228, 0.0163, 0.6428], ["Ga", 0.8268, 0.4751, 0.9399], ["Hf", 0.2104, 0.6504, 0.8369], ["Hf", 0.3079, 0.7833, 0.7695], ["O", 0.9893, 0.0126, 0.6395], ["O", 0.0024, 0.1725, 0.8024], ["O", 0.9065, 0.7816, 0.7931], ["O", 0.0826, 0.0252, 0.8479], ["O", 0.9995, 0.5079, 0.6412], ["O", 0.2716, 0.6218, 0.798], ["O", 0.9842, 0.8777, 0.6875], ["O", 0.1515, 0.1783, 0.6897], ["Ga", 0.8277, 0.5059, 0.8308], ["O", 0.785, 0.7522, 0.914], ["O", 0.9932, 0.4992, 0.9637], ["O", 0.3107, 0.1781, 0.6436], ["O", 0.5802, 0.1631, 0.9133], ["O", 0.1714, 0.6049, 0.7399], ["O", 0.8114, 0.3629, 0.7493], ["Hf", 0.981, 0.2676, 0.9256], ["Ga", 0.3221, 0.4801, 0.942], ["Ga", 0.6253, 0.6892, 0.9387], ["O", 0.5429, 0.8521, 0.6911], ["O", 0.153, 0.8118, 0.9633], ["O", 0.3662, 0.5428, 0.6916], ["Ga", 0.9985, 0.3539, 0.6571], ["O", 0.5078, 0.9946, 0.964], ["Hf", 0.3269, 0.0943, 0.7781], ["O", 0.3103, 0.6431, 0.9638], ["O", 0.1962, 0.877, 0.7913], ["O", 0.8198, 0.0345, 0.6901], ["Ga", 0.9479, 0.7989, 0.9407], ["Ga", 0.6466, 0.0396, 0.6732], ["O", 0.6389, 0.1787, 0.6991], ["Ga", 0.1483, 0.2346, 0.7688], ["Hf", 0.6469, 0.8107, 0.726], ["Hf", 0.7272, 0.5849, 0.8834], ["O", 0.4181, 0.9938, 0.7546], ["O", 0.3005, 0.3881, 0.7429], ["Ga", 0.6585, 0.0776, 0.939], ["Ga", 0.8315, 0.8977, 0.6657], ["O", 0.4496, 0.7284, 0.7473], ["O", 0.6292, 0.6087, 0.7481], ["Ga", 0.1367, 0.005, 0.6622], ["Hf", 0.1751, 0.6761, 0.9329], ["O", 0.9845, 0.1966, 0.7476], ["Ga", 0.9851, 0.8539, 0.7551], ["Hf", 0.465, 0.3779, 0.8233], ["Hf", 0.959, 0.5107, 0.7257], ["Hf", 0.814, 0.0387, 0.7785], ["Ga", 0.494, 0.419, 0.7381], ["O", 0.9783, 0.701, 0.7358], ["O", 0.7855, 0.0965, 0.9098], ["O", 0.0158, 0.6042, 0.8213], ["O", 0.324, 0.1001, 0.8958], ["O", 0.4986, 0.2611, 0.7533], ["O", 0.8195, 0.6451, 0.9655], ["O", 0.1669, 0.8693, 0.6428], ["O", 0.3512, 0.1765, 0.9636], ["O", 0.3411, 0.6784, 0.6408], ["O", 0.8358, 0.1853, 0.6422], ["Ga", 0.9913, 0.1778, 0.7076], ["O", 0.1476, 0.4538, 0.8544], ["O", 0.4799, 0.5086, 0.642], ["O", 0.7342, 0.4024, 0.864], ["O", 0.1539, 0.3293, 0.9623], ["O", 0.6538, 0.3376, 0.642], ["O", 0.8174, 0.5009, 0.6931], ["O", 0.3145, 0.8182, 0.907], ["O", 0.0614, 0.1982, 0.8908], ["O", 0.6668, 0.3312, 0.9641], ["O", 0.4547, 0.1708, 0.8156], ["O", 0.3015, 0.2669, 0.7937], ["Hf", 0.3462, 0.5004, 0.8797], ["O", 0.6941, 0.1352, 0.7911], ["Ga", 0.6992, 0.6607, 0.7883], ["Hf", 0.6324, 0.1689, 0.7462], ["O", 0.6657, 0.8396, 0.6407], ["O", 0.8721, 0.6952, 0.8516], ["O", 0.8757, 0.3668, 0.9128], ["O", 0.0062, 0.3605, 0.6975], ["O", 0.2882, 0.3123, 0.8529], ["Ga", 0.854, 0.6799, 0.6821], ["Ga", 0.488, 0.6992, 0.664], ["Ga", 0.7273, 0.2214, 0.8823], ["O", 0.501, 0.5651, 0.8042], ["O", 0.4689, 0.6285, 0.9145], ["O", 0.6648, 0.8347, 0.964], ["O", 0.4449, 0.8756, 0.8075], ["O", 0.7043, 0.7258, 0.6903], ["O", 0.6878, 0.8415, 0.7998], ["Ga", 0.3707, 0.9635, 0.8803], ["O", 0.1623, 0.3459, 0.6415], ["O", 0.4092, 0.6811, 0.8531], ["Hf", 0.3289, 0.3527, 0.6712], ["O", 0.4968, 0.5128, 0.9637], ["Hf", 0.0498, 0.8398, 0.829], ["Hf", 0.471, 0.2627, 0.9283], ["Hf", 0.032, 0.2367, 0.8458], ["O", 0.6826, 0.4838, 0.8062], ["O", 0.6588, 0.4561, 0.9187], ["O", 0.8391, 0.8982, 0.7481], ["O", 0.8494, 0.2196, 0.8524]]}, "structure_after_r2scan": {"lattice_angstrom": [[9.228, 5.328, 0.0], [-9.228, 5.328, 0.0], [0.0, 0.0, 45.284]], "sites_fractional": [["Si", 0.0014, 0.5075, 0.6055], ["Si", 0.1693, 0.8435, 0.6071], ["Si", 0.9985, 0.0041, 0.603], ["Si", 0.1685, 0.3389, 0.6043], ["Si", 0.3341, 0.6724, 0.6054], ["Si", 0.3339, 0.171, 0.6057], ["Si", 0.4986, 0.5045, 0.6049], ["Si", 0.6659, 0.8358, 0.6037], ["Si", 0.5066, 0.0056, 0.6073], ["Si", 0.6663, 0.3374, 0.6063], ["Si", 0.8352, 0.6723, 0.6059], ["Si", 0.8323, 0.172, 0.6052], ["C", 0.1676, 0.6743, 0.5924], ["C", 0.3384, 0.0062, 0.5928], ["C", 0.1677, 0.1708, 0.5912], ["C", 0.3332, 0.5044, 0.5908], ["C", 0.501, 0.8378, 0.5912], ["C", 0.4996, 0.3373, 0.5921], ["C", 0.667, 0.6692, 0.5915], ["C", 0.8318, 0.0045, 0.5912], ["C", 0.668, 0.1722, 0.5916], ["C", 0.8333, 0.5045, 0.5922], ["C", 0.0008, 0.8377, 0.5911], ["C", 0.0008, 0.3377, 0.5917], ["Si", 0.1668, 0.6685, 0.5502], ["Si", 0.3346, 0.001, 0.5504], ["Si", 0.1673, 0.1674, 0.5494], ["Si", 0.3332, 0.5007, 0.5495], ["Si", 0.4999, 0.8342, 0.5497], ["Si", 0.4998, 0.3336, 0.55], ["Si", 0.6665, 0.6666, 0.5497], ["Si", 0.8325, 0.0007, 0.5493], ["Si", 0.6667, 0.1674, 0.5499], ["Si", 0.8332, 0.5008, 0.5501], ["Si", 0.0002, 0.8334, 0.5497], ["Si", 0.9999, 0.334, 0.5497], ["C", 0.1667, 0.5, 0.5358], ["C", 0.3333, 0.8333, 0.5358], ["C", 0.1667, 1.0, 0.5358], ["C", 0.3333, 0.3333, 0.5358], ["C", 0.5, 0.6667, 0.5358], ["C", 0.5, 0.1667, 0.5358], ["C", 0.6667, 0.5, 0.5358], ["C", 0.8333, 0.8333, 0.5358], ["C", 0.6667, 1.0, 0.5358], ["C", 0.8333, 0.3333, 0.5358], ["C", 0.0, 0.6667, 0.5358], ["C", 0.0, 0.1667, 0.5358], ["Si", 0.1667, 0.5, 0.494], ["Si", 0.3333, 0.8333, 0.494], ["Si", 0.1667, 1.0, 0.494], ["Si", 0.3333, 0.3333, 0.494], ["Si", 0.5, 0.6667, 0.494], ["Si", 0.5, 0.1667, 0.494], ["Si", 0.6667, 0.5, 0.494], ["Si", 0.8333, 0.8333, 0.494], ["Si", 0.6667, 1.0, 0.494], ["Si", 0.8333, 0.3333, 0.494], ["Si", 0.0, 0.6667, 0.494], ["Si", 0.0, 0.1667, 0.494], ["C", 0.1667, 0.6667, 0.48], ["C", 0.3333, 0.0, 0.48], ["C", 0.1667, 0.1667, 0.48], ["C", 0.3333, 0.5, 0.48], ["C", 0.5, 0.8333, 0.48], ["C", 0.5, 0.3333, 0.48], ["C", 0.6667, 0.6667, 0.48], ["C", 0.8333, 0.0, 0.48], ["C", 0.6667, 0.1667, 0.48], ["C", 0.8333, 0.5, 0.48], ["C", 0.0, 0.8333, 0.48], ["C", 0.0, 0.3333, 0.48], ["Si", 0.1667, 0.6667, 0.4384], ["Si", 0.3333, 0.0, 0.4384], ["Si", 0.1667, 0.1667, 0.4384], ["Si", 0.3333, 0.5, 0.4384], ["Si", 0.5, 0.8333, 0.4384], ["Si", 0.5, 0.3333, 0.4384], ["Si", 0.6667, 0.6667, 0.4384], ["Si", 0.8333, 0.0, 0.4384], ["Si", 0.6667, 0.1667, 0.4384], ["Si", 0.8333, 0.5, 0.4384], ["Si", 0.0, 0.8333, 0.4384], ["Si", 0.0, 0.3333, 0.4384], ["C", 1.0, 0.5, 0.4246], ["C", 0.1667, 0.8333, 0.4246], ["C", 0.0, 0.0, 0.4246], ["C", 0.1667, 0.3333, 0.4246], ["C", 0.3333, 0.6667, 0.4246], ["C", 0.3333, 0.1667, 0.4246], ["C", 0.5, 0.5, 0.4246], ["C", 0.6667, 0.8333, 0.4246], ["C", 0.5, 1.0, 0.4246], ["C", 0.6667, 0.3333, 0.4246], ["C", 0.8333, 0.6667, 0.4246], ["C", 0.8333, 0.1667, 0.4246], ["Si", 1.0, 0.5, 0.3828], ["Si", 0.1667, 0.8333, 0.3828], ["Si", 0.0, 0.0, 0.3828], ["Si", 0.1667, 0.3333, 0.3828], ["Si", 0.3333, 0.6667, 0.3828], ["Si", 0.3333, 0.1667, 0.3828], ["Si", 0.5, 0.5, 0.3828], ["Si", 0.6667, 0.8333, 0.3828], ["Si", 0.5, 1.0, 0.3828], ["Si", 0.6667, 0.3333, 0.3828], ["Si", 0.8333, 0.6667, 0.3828], ["Si", 0.8333, 0.1667, 0.3828], ["C", 0.1667, 0.6667, 0.3688], ["C", 0.3333, 0.0, 0.3688], ["C", 0.1667, 0.1667, 0.3688], ["C", 0.3333, 0.5, 0.3688], ["C", 0.5, 0.8333, 0.3688], ["C", 0.5, 0.3333, 0.3688], ["C", 0.6667, 0.6667, 0.3688], ["C", 0.8333, 0.0, 0.3688], ["C", 0.6667, 0.1667, 0.3688], ["C", 0.8333, 0.5, 0.3688], ["C", 0.0, 0.8333, 0.3688], ["C", 0.0, 0.3333, 0.3688], ["H", 0.1667, 0.6667, 0.3452], ["H", 0.3333, 0.0, 0.3452], ["H", 0.1667, 0.1667, 0.3452], ["H", 0.3333, 0.5, 0.3452], ["H", 0.5, 0.8333, 0.3452], ["H", 0.5, 0.3333, 0.3452], ["H", 0.6667, 0.6667, 0.3452], ["H", 0.8333, 0.0, 0.3452], ["H", 0.6667, 0.1667, 0.3452], ["H", 0.8333, 0.5, 0.3452], ["H", 0.0, 0.8333, 0.3452], ["H", 0.0, 0.3333, 0.3452], ["Si", 0.999, 0.496, 0.0005], ["Si", 0.1639, 0.8262, 0.999], ["Si", 0.9983, 0.9889, 0.9973], ["Si", 0.1635, 0.3255, 0.9995], ["Si", 0.3301, 0.6597, 0.0001], ["Si", 0.3356, 0.1632, 0.9991], ["Si", 0.5004, 0.4975, 0.0012], ["Si", 0.6656, 0.8304, 0.9996], ["Si", 0.5011, 0.9946, 0.9994], ["Si", 0.6661, 0.3277, 0.0005], ["Si", 0.8293, 0.6587, 0.0017], ["Si", 0.8351, 0.1642, 0.0003], ["C", 0.1658, 0.6626, 0.0139], ["C", 0.3323, 0.9946, 0.0125], ["C", 0.1648, 0.1593, 0.0121], ["C", 0.3308, 0.4933, 0.0136], ["C", 0.4978, 0.8273, 0.0136], ["C", 0.5003, 0.3304, 0.0138], ["C", 0.6656, 0.6643, 0.0144], ["C", 0.8347, 0.9964, 0.0127], ["C", 0.6669, 0.162, 0.0139], ["C", 0.8321, 0.4942, 0.0144], ["C", 0.9986, 0.8268, 0.0136], ["C", 0.0007, 0.3303, 0.0137], ["Si", 0.1666, 0.6664, 0.0555], ["Si", 0.3329, 0.9987, 0.0549], ["Si", 0.1659, 0.1649, 0.0547], ["Si", 0.3326, 0.4986, 0.0555], ["Si", 0.4994, 0.8322, 0.0553], ["Si", 0.5, 0.3328, 0.0555], ["Si", 0.6664, 0.6665, 0.0558], ["Si", 0.8339, 0.9993, 0.055], ["Si", 0.6666, 0.1657, 0.0555], ["Si", 0.8332, 0.4988, 0.0558], ["Si", 0.0, 0.8327, 0.0553], ["Si", 0.0002, 0.3328, 0.0555], ["C", 0.1667, 0.5, 0.0694], ["C", 0.3333, 0.8333, 0.0694], ["C", 0.1667, 1.0, 0.0694], ["C", 0.3333, 0.3333, 0.0694], ["C", 0.5, 0.6667, 0.0694], ["C", 0.5, 0.1667, 0.0694], ["C", 0.6667, 0.5, 0.0694], ["C", 0.8333, 0.8333, 0.0694], ["C", 0.6667, 1.0, 0.0694], ["C", 0.8333, 0.3333, 0.0694], ["C", 0.0, 0.6667, 0.0694], ["C", 0.0, 0.1667, 0.0694], ["Si", 0.1667, 0.5, 0.1112], ["Si", 0.3333, 0.8333, 0.1112], ["Si", 0.1667, 1.0, 0.1112], ["Si", 0.3333, 0.3333, 0.1112], ["Si", 0.5, 0.6667, 0.1112], ["Si", 0.5, 0.1667, 0.1112], ["Si", 0.6667, 0.5, 0.1112], ["Si", 0.8333, 0.8333, 0.1112], ["Si", 0.6667, 1.0, 0.1112], ["Si", 0.8333, 0.3333, 0.1112], ["Si", 0.0, 0.6667, 0.1112], ["Si", 0.0, 0.1667, 0.1112], ["C", 0.1667, 0.6667, 0.1251], ["C", 0.3333, 0.0, 0.1251], ["C", 0.1667, 0.1667, 0.1251], ["C", 0.3333, 0.5, 0.1251], ["C", 0.5, 0.8333, 0.1251], ["C", 0.5, 0.3333, 0.1251], ["C", 0.6667, 0.6667, 0.1251], ["C", 0.8333, 0.0, 0.1251], ["C", 0.6667, 0.1667, 0.1251], ["C", 0.8333, 0.5, 0.1251], ["C", 0.0, 0.8333, 0.1251], ["C", 0.0, 0.3333, 0.1251], ["Si", 0.1667, 0.6667, 0.1668], ["Si", 0.3333, 0.0, 0.1668], ["Si", 0.1667, 0.1667, 0.1668], ["Si", 0.3333, 0.5, 0.1668], ["Si", 0.5, 0.8333, 0.1668], ["Si", 0.5, 0.3333, 0.1668], ["Si", 0.6667, 0.6667, 0.1668], ["Si", 0.8333, 0.0, 0.1668], ["Si", 0.6667, 0.1667, 0.1668], ["Si", 0.8333, 0.5, 0.1668], ["Si", 0.0, 0.8333, 0.1668], ["Si", 0.0, 0.3333, 0.1668], ["C", 1.0, 0.5, 0.1806], ["C", 0.1667, 0.8333, 0.1806], ["C", 0.0, 0.0, 0.1806], ["C", 0.1667, 0.3333, 0.1806], ["C", 0.3333, 0.6667, 0.1806], ["C", 0.3333, 0.1667, 0.1806], ["C", 0.5, 0.5, 0.1806], ["C", 0.6667, 0.8333, 0.1806], ["C", 0.5, 1.0, 0.1806], ["C", 0.6667, 0.3333, 0.1806], ["C", 0.8333, 0.6667, 0.1806], ["C", 0.8333, 0.1667, 0.1806], ["Si", 1.0, 0.5, 0.2224], ["Si", 0.1667, 0.8333, 0.2224], ["Si", 0.0, 0.0, 0.2224], ["Si", 0.1667, 0.3333, 0.2224], ["Si", 0.3333, 0.6667, 0.2224], ["Si", 0.3333, 0.1667, 0.2224], ["Si", 0.5, 0.5, 0.2224], ["Si", 0.6667, 0.8333, 0.2224], ["Si", 0.5, 1.0, 0.2224], ["Si", 0.6667, 0.3333, 0.2224], ["Si", 0.8333, 0.6667, 0.2224], ["Si", 0.8333, 0.1667, 0.2224], ["C", 0.1667, 0.6667, 0.2363], ["C", 0.3333, 0.0, 0.2363], ["C", 0.1667, 0.1667, 0.2363], ["C", 0.3333, 0.5, 0.2363], ["C", 0.5, 0.8333, 0.2363], ["C", 0.5, 0.3333, 0.2363], ["C", 0.6667, 0.6667, 0.2363], ["C", 0.8333, 0.0, 0.2363], ["C", 0.6667, 0.1667, 0.2363], ["C", 0.8333, 0.5, 0.2363], ["C", 0.0, 0.8333, 0.2363], ["C", 0.0, 0.3333, 0.2363], ["H", 0.1667, 0.6667, 0.26], ["H", 0.3333, 0.0, 0.26], ["H", 0.1667, 0.1667, 0.26], ["H", 0.3333, 0.5, 0.26], ["H", 0.5, 0.8333, 0.26], ["H", 0.5, 0.3333, 0.26], ["H", 0.6667, 0.6667, 0.26], ["H", 0.8333, 0.0, 0.26], ["H", 0.6667, 0.1667, 0.26], ["H", 0.8333, 0.5, 0.26], ["H", 0.0, 0.8333, 0.26], ["H", 0.0, 0.3333, 0.26], ["O", 0.8354, 0.6888, 0.6418], ["O", 0.5072, 0.3615, 0.6967], ["O", 0.9776, 0.6487, 0.9184], ["O", 0.2389, 0.8326, 0.8516], ["O", 0.8423, 0.171, 0.9637], ["O", 0.1574, 0.0425, 0.7581], ["Ga", 0.3229, 0.5485, 0.7299], ["O", 0.3601, 0.3408, 0.9129], ["O", 0.5669, 0.05, 0.8613], ["O", 0.9967, 0.9659, 0.9611], ["Ga", 0.5185, 0.7265, 0.8154], ["O", 0.1897, 0.4782, 0.9151], ["Ga", 0.5763, 0.0618, 0.8209], ["O", 0.704, 0.007, 0.7423], ["O", 0.563, 0.5113, 0.863], ["Ga", 0.2181, 0.1405, 0.8795], ["Ga", 0.654, 0.3326, 0.6808], ["O", 0.5282, 0.0116, 0.6428], ["Ga", 0.8316, 0.4606, 0.9394], ["Hf", 0.2267, 0.6381, 0.8372], ["Hf", 0.3259, 0.7766, 0.7695], ["O", 0.9939, 0.0093, 0.6395], ["O", 0.0227, 0.1655, 0.8022], ["O", 0.9255, 0.7727, 0.7925], ["O", 0.1006, 0.0186, 0.8477], ["O", 0.0016, 0.5024, 0.6415], ["O", 0.2879, 0.6152, 0.798], ["O", 0.9933, 0.8711, 0.6872], ["O", 0.1629, 0.1714, 0.6892], ["Ga", 0.8452, 0.5013, 0.8314], ["O", 0.7983, 0.75, 0.9141], ["O", 0.9956, 0.4972, 0.9639], ["O", 0.318, 0.1775, 0.6429], ["O", 0.5958, 0.1542, 0.9138], ["O", 0.1865, 0.5975, 0.74], ["O", 0.8302, 0.3578, 0.7491], ["Hf", 0.9919, 0.2543, 0.9262], ["Ga", 0.3314, 0.4741, 0.942], ["Ga", 0.6409, 0.684, 0.9399], ["O", 0.5537, 0.85, 0.6913], ["O", 0.1462, 0.805, 0.9624], ["O", 0.374, 0.5387, 0.6914], ["Ga", 0.0041, 0.3492, 0.6569], ["O", 0.5113, 0.9937, 0.9637], ["Hf", 0.3471, 0.0876, 0.778], ["O", 0.3121, 0.6395, 0.9638], ["O", 0.2155, 0.8703, 0.7913], ["O", 0.8299, 0.0244, 0.6897], ["Ga", 0.9614, 0.7946, 0.942], ["Ga", 0.659, 0.0359, 0.672], ["O", 0.6537, 0.1748, 0.6989], ["Ga", 0.167, 0.2265, 0.7686], ["Hf", 0.6634, 0.8074, 0.7252], ["Hf", 0.75, 0.5836, 0.8845], ["O", 0.4392, 0.9881, 0.755], ["O", 0.3167, 0.3806, 0.7425], ["Ga", 0.6667, 0.06, 0.9396], ["Ga", 0.8364, 0.8846, 0.6645], ["O", 0.4667, 0.7222, 0.747], ["O", 0.6452, 0.601, 0.748], ["Ga", 0.1432, 0.0042, 0.6623], ["Hf", 0.1765, 0.6624, 0.9327], ["O", 0.0025, 0.1875, 0.7472], ["Ga", 0.0023, 0.8477, 0.7544], ["Hf", 0.4849, 0.3711, 0.8235], ["Hf", 0.9749, 0.5046, 0.7252], ["Hf", 0.8338, 0.0331, 0.7784], ["Ga", 0.5099, 0.4119, 0.7377], ["O", 0.9983, 0.6972, 0.7348], ["O", 0.7968, 0.0831, 0.9104], ["O", 0.0334, 0.596, 0.8218], ["O", 0.3405, 0.0907, 0.8959], ["O", 0.5158, 0.2538, 0.7524], ["O", 0.816, 0.6466, 0.9653], ["O", 0.1706, 0.8675, 0.6426], ["O", 0.354, 0.1727, 0.9634], ["O", 0.3409, 0.6755, 0.6409], ["O", 0.8378, 0.1813, 0.6424], ["Ga", 0.0014, 0.1686, 0.707], ["O", 0.1676, 0.4421, 0.8545], ["O", 0.4834, 0.5044, 0.6415], ["O", 0.7546, 0.3963, 0.8646], ["O", 0.1595, 0.3246, 0.9624], ["O", 0.6577, 0.336, 0.6418], ["O", 0.8305, 0.4953, 0.693], ["O", 0.3165, 0.8049, 0.9069], ["O", 0.0759, 0.1867, 0.8911], ["O", 0.6699, 0.3273, 0.9642], ["O", 0.4772, 0.1658, 0.8152], ["O", 0.3233, 0.2624, 0.7933], ["Hf", 0.3691, 0.4933, 0.8799], ["O", 0.7154, 0.1298, 0.7911], ["Ga", 0.7175, 0.6525, 0.7879], ["Hf", 0.6512, 0.1638, 0.7457], ["O", 0.668, 0.8355, 0.6408], ["O", 0.89, 0.689, 0.8515], ["O", 0.8889, 0.356, 0.9131], ["O", 0.0147, 0.3521, 0.6973], ["O", 0.3096, 0.3032, 0.8531], ["Ga", 0.8659, 0.6738, 0.6818], ["Ga", 0.4877, 0.6978, 0.664], ["Ga", 0.7429, 0.2113, 0.8829], ["O", 0.5203, 0.5593, 0.8047], ["O", 0.4827, 0.6206, 0.9149], ["O", 0.665, 0.8328, 0.9634], ["O", 0.4671, 0.8697, 0.8072], ["O", 0.7147, 0.7179, 0.6903], ["O", 0.7088, 0.8351, 0.7998], ["Ga", 0.3854, 0.9531, 0.8804], ["O", 0.1675, 0.3427, 0.6416], ["O", 0.4283, 0.6737, 0.853], ["Hf", 0.3398, 0.35, 0.6706], ["O", 0.5011, 0.5096, 0.9643], ["Hf", 0.0683, 0.8319, 0.8288], ["Hf", 0.4827, 0.2511, 0.929], ["Hf", 0.0491, 0.2246, 0.8462], ["O", 0.7016, 0.4767, 0.8062], ["O", 0.6668, 0.4457, 0.9181], ["O", 0.8549, 0.8902, 0.7479], ["O", 0.8662, 0.2069, 0.853]]}, "definitions": "The barrier for holes is the channel's valence edge less the insulator's, and that for electrons is the insulator's conduction edge less the channel's. By our own rule, the glass's valence edge passes over one filled level for every 20 anions, which in oxides usually puts it 0.2 to 0.7 eV under the highest, and with nitrogen can put it further. Its conduction edge passes over up to as many empty levels that are spread over fewer than ten atoms.", "run_times": ["r²SCAN and HSE06 on the channel's crystal (8 atoms): 8 s on 16 vCPUs (Intel Xeon).", "melt, quench and vibrations of the glass with PET-MAD, 6 runs (108 atoms): 5,828 to 6,264 s each on 4 vCPUs (AMD EPYC).", "r²SCAN relaxation of the glass in the DFT code, 6 runs (108 atoms): 236 to 1,474 s each on 16 vCPUs (AMD EPYC, Intel Xeon).", "levels of the glass in the DFT code, once with HSE06 and twice with dielectric-dependent PBE0, 6 runs (108 atoms): 441 to 980 s each on 16 vCPUs (AMD EPYC, Intel Xeon).", "melt and quench of the insulator on the channel with PET-MAD, 10 runs (288 atoms): 578 to 1,824 s each on 16 vCPUs (AMD EPYC, Intel Xeon).", "r²SCAN relaxation of the stack in the DFT code, 10 runs (384 atoms): 225 to 684 s each on 16 vCPUs (Intel Xeon)."]}